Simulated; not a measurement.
{"formula": "Sr3La(CN2)2F5", "space_group": "Cm", "property": "band gap under pressure", "method": {"name": "r²SCAN, from cells of slightly less and more volume with the shape and atoms relaxed, at 0 K", "program": "dft", "known_error": "In our tests of r²SCAN on nine mostly stiff crystals without moments, the gap's dE/d ln V was on average 1.0 eV from the measured one and its dE/dP 7 meV per GPa, though a soft crystal's error per GPa can be many times that."}, "notes": ["The remaining notes are on the crystal's structure and ground state.", "The gap in r²SCAN is typically 20 to 30% too narrow, by our tests."], "structure": {"cell": {"a": 6.573, "b": 11.541, "c": 6.548, "beta": 119.81}, "sites": [["Sr", "2a", 0, 0, 0], ["Sr", "4b", 0.1735, 0.3418, 0.3314], ["La", "2a", 0.3319, 0, 0.6646], ["C", "4b", 0.1861, 0.2486, 0.8235], ["N", "4b", 0.1132, 0.3363, 0.7015], ["N", "4b", 0.2604, 0.1604, 0.9427], ["F", "2a", 0.4129, 0, 0.3367], ["F", "2a", 0.6592, 0, 0.0682], ["F", "2a", 0.924, 0, 0.5884], ["F", "4b", 0.061, 0.1383, 0.336]], "relaxed_in": "r²SCAN", "starting_structure": "a calculated one from the Materials Project"}, "values": {"gap_slope_with_pressure_meV_per_GPa": 49.4, "gap_slope_with_log_volume_eV": -4.07, "least_direct_gap_slope_with_log_volume_eV": -5.31, "hydrostatic_bulk_modulus_GPa": 82.4}, "ground_state": {"method": "r²SCAN", "program": "dft", "energy_above_hull_meV_per_atom": 0, "band_gap_eV": 4.28, "magnetic_order": "none"}, "notes_on_the_results": {"notes": ["With 2% less and more volume (steps of 0.02 in ln V), and the shape and atoms relaxed, the pressure changes by +1.72 and −1.57 GPa, which is a bulk modulus of 82.4 GPa. Each 1% of volume changes a by 0.39%, b by 0.25% and c by 0.39%, and the angles too.", "The r²SCAN gap changes by +78 meV when squeezed and by −85 meV when stretched, so dE/d ln V is −4.07 eV and dE/dP is 49.4 meV per GPa.", "The least direct gap changes by +105 meV when squeezed and by −108 meV when stretched, so its dE/d ln V is −5.31 eV and its dE/dP is 64.5 meV per GPa."]}, "run_times": {"this_property": ["r²SCAN relaxation in a fixed cell, 7 runs (15 atoms, 192 k-points): from 19 s (3 steps) to 30 s (4 steps) on 16 vCPUs (AMD EPYC), summing to 2.9 min.", "r²SCAN single point with band energies, 2 runs (15 atoms, 48 k-points, bands at 64 k-points): 10 to 11 s each on 16 vCPUs (AMD EPYC).", "r²SCAN single point with band energies (15 atoms, 45 k-points, bands at 51 k-points): 29 s on 4 vCPUs (AMD EPYC).", "Together these used 53 vCPU-minutes."]}}